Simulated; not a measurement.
{"formula": "Th3Pt4", "space_group": "R-3", "property": "orbital make-up of the electronic states", "method": {"name": "r²SCAN, with Löwdin's projections of the states", "program": "our DFT code", "known_error": "In our tests on 61 crystals, our DFT code and VASP agreed within 0.05 eV on a centre and 1 point on a share nine times in ten, but another choice of orbitals often changes a share by 10 to 60% of itself, and typically moves a centre by 0.1 eV, or by 0.3 for an early metal's d and 0.7 for a metal's p."}, "notes": ["Our DFT code projects the states on free atoms' orbitals, made orthogonal by Löwdin's method, and our own script averages over energy, so counts and shares are approximate.", "A shell's centre is the mean energy of the middle 80% of its filled states, over all its element's atoms, and its marks are the means around their 10% and 90% points. Its count includes its share of the bonds, so a formally empty shell has one too.", "Energies are from the Fermi level, and states are counted down to −12 eV, or −17 for Th 6d. A shell may have gaps between its marks, so its centre is a mean and needn't be a level. Weight in a distant band can pull a mark far out, and the centre too.", "Densities of states are of both spins, and are converged to about 5%, except beside narrow peaks and in dips. Those at the Fermi level are averaged over about 0.1 eV, so beside a steep edge they take in its tail.", "The rest of the states lies in shells that aren't named, such as most elements' outer s, or in no orbital, as between the atoms. Most metals' empty p shells aren't projected on, so their neighbours' counts and shares take in part of that weight.", "The d shell of Th is wide enough to take in part of the neighbours' states, so its weight in the filled states and at the Fermi level can be too high.", "The f shell of Th is empty in the free atom, so its count is mixed in from other states, and its weight in the filled states and at the Fermi level depends much on the projection.", "These states are calculated without spin–orbit coupling, which would split Pt 5d, Th 5f and Th 6d."], "structure": {"cell": {"a": 13.801, "c": 5.787}, "sites": [["Th", "18f", 0.0399, 0.2094, 0.2387], ["Pt", "3a", 0, 0, 0], ["Pt", "3b", 0, 0, 0.5], ["Pt", "18f", 0.0565, 0.2769, 0.7179]], "relaxed_in": "r²SCAN", "starting_structure": "a calculated one from the Open Quantum Materials Database"}, "values": {"filled_shells": {"Th 6d": {"electrons_per_atom": 2.7, "centre_eV": -3.18, "lower_mark_eV": -5.5, "upper_mark_eV": -0.4}, "Th 5f": {"electrons_per_atom": 0.6, "centre_eV": -2.65, "lower_mark_eV": -4.7, "upper_mark_eV": -0.3}, "Pt 5d": {"electrons_per_atom": 8.8, "centre_eV": -3.75, "lower_mark_eV": -5.1, "upper_mark_eV": -2.4}}, "states_at_the_fermi_level_per_eV_per_atom": 0.61, "mean_states_per_eV_per_atom_in_ranges_from_the_fermi_level": {"−1.5 to 0 eV": 0.43, "−0.3 to 0 eV": 0.6, "0 to 0.3 eV": 0.57, "0 to 1.5 eV": 0.86}, "shares_at_the_fermi_level_percent": {"Th 6d": 53, "Th 5f": 16, "Pt 5d": 11, "the rest": 20}, "states_at_the_fermi_level_per_eV_per_atom_of_its_element": {"Th 6d": 0.75, "Th 5f": 0.22, "Pt 5d": 0.12}}, "ground_state": {"method": "r²SCAN", "program": "our DFT code", "energy_above_hull_meV_per_atom": 9, "magnetic_order": "none"}, "notes_on_the_results": {"notes": ["Within 1.5 eV of the Fermi level the density of states, per eV and atom and averaged over about 0.1 eV, is highest (1.17) at +1.30 eV. Within 1.5 eV of the Fermi level it is lowest (0.22) at −1.40 eV."]}, "run_times": {"this_property": ["Our DFT code, r²SCAN single point with density of states (14 atoms, 7×7×7 k-mesh, 13×13×13 k-mesh for the density of states): 1.7 min on 16 vCPUs (AMD EPYC)."]}}